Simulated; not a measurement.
{"fragment": "N", "formula": "N", "covered_by": "CO*, 10 in the cell, or 9.8 a nm²", "face": "Ru(0001)", "about": "Part of a network of reactions for the thermal atomic layer deposition of Ru on itself. The slab was cut from the crystal at rev-vdW-DF2's lattice (a = 2.711, c = 4.276 Å), and is 6.4 Å thick, with its lowest 50% of atoms held. In rev-vdW-DF2's tests of this slab with Cl, CO and an adatom, a finer k-mesh than the energies' moved an energy of adsorption by up to 0.01 eV (0.5%), a wider cell (where the site was the same) by 0.01 eV (0.6%), and more held layers by 0.07 eV (3.3%), where the percentages are of those energies' mean size.", "method": "Plane-wave PAW DFT in our DFT code. rev-vdW-DF2 made the structures and vibrations, from starts that learned potentials proposed, and r²SCAN+rVV10, optB88-vdW and RPBE are single points on those structures. optB88-vdW is close kin to rev-vdW-DF2, so their agreement shows little. RPBE has no dispersion, so it binds large fragments too weakly, to the slab and to each other. A star marks what is adsorbed. Energies are electronic, with no zero-point energy unless they say so. PET-MAD ran with D3 dispersion. The slab is Ru64, with its lowest 32 atoms held, in a cell of 1.02 nm² by 22.5 Å, with a dipole correction. Its k-mesh is 2×2 shifted for structures and 3×3 shifted for energies, which are extrapolated from a Gaussian smearing of 0.2 eV. Each energy had a search for lower electronic states. rev-vdW-DF2's also tested for a magnet, and the other methods have spin only where it found one. In a bond or a structure the slab's atoms are marked (s) and the layer's (l), and z is from the slab's highest atom under the layer alone. Atoms count as bonded within 1.22 times the sum of their covalent radii plus 0.1 Å, and hollows of different stacking aren't told apart. Wavenumbers are with the slab held still, so by the reduced mass the stretch of a bond to one of its atoms is too low, by up to about half where that atom is much the lighter. The layer is held still too, so the stretch of a heavy atom's bond to one of its light atoms can be several times too low. The layer's copies are spectators, and whatever the equation names is added to them. Every structure has that same count, which stay whole on the slab but are arranged anew, and its energy is taken against the layer alone, as its own search arranged it, which needn't be the lowest way. What is added can squeeze the spectators into the rest of a small cell, which can cost more than on a wide face at this coverage. Only a metal atom that is added, bare or in a complex, may bond to spectators, and not if one of its ligands is their like. Any other bond to one counts as another species, and so as another step. Whether such a layer would form, or last at a process's temperature, isn't tested here.", "the_layer_alone_in_rev-vdW-DF2": {"copies_by_their_bonds": {"C to 3 Ru": 7, "C to 1 Ru": 3}}, "known_errors": ["Against 9 binding energies of H, O and small molecules on Ru, Rh and Ir, derived from measurements, the mean absolute error was 0.33 eV (29% of the mean size) in rev-vdW-DF2, 0.49 (43%) in r²SCAN+rVV10, 0.33 (29%) in optB88-vdW and 0.29 (25%) in RPBE. In rev-vdW-DF2, all of them were too strong. RPBE's error is mostly that of NH₃ and two alkanes, which it binds too weakly or not at all. In rev-vdW-DF2, 7 differences between them of over 0.2 eV (0.61 on average) were 25% off, and 100% had the right sign. So rev-vdW-DF2 missed our pass mark (0.2 eV and 25%, with differences under 50% off and 85% right in sign). Trends between faces are barely tested. No measured case had a halogen, a precursor or a large ligand, or was on Mo or a compound.", "That check is of clean faces. Among spectators only two values were checked, water's binding among O on Ru and CO's barrier to burning among O on Rh (with 0.44 of a layer, against the measured 0.5), and the mean absolute error was 0.18 eV (20% of the mean size) in rev-vdW-DF2, 0.33 (37%) in r²SCAN+rVV10, 0.18 (21%) in optB88-vdW and 0.27 (30%) in RPBE. These are too few for a pass.", "A lower arrangement may exist. A fragment that is no step's reactant has seldom had such a start.", "Of 161 random states and tops on covered faces, a search twice as long from another seed found one lower by over 0.1 eV for 29 (18%), by 1.12 eV at most, and only a higher one for 25. It found one for 1 of the 2 that had none.", "In 14 random cases with no spin in the narrower cells, VASP's r²SCAN+rVV10 gave the saddles' heights over their two ends within 0.008 eV of this program's on average (1.0% of their mean size), and 0.04 eV at worst."], "search": "The learned potential PET-MAD relaxed 72 starts, and then 32 changes to the lowest. Some were set aside, as two spectators came within bonding distance (5 starts); a spectator broke up (5 starts); it bonded to a spectator (4 starts). Another learned potential relaxed the lowest again. DFT relaxed 5 of the proposed structures.", "reaction": "NH3(g) → N* + 1.5 H2(g)", "its_energy_eV": {"covered": {"rev-vdW-DF2": 0.21, "r²SCAN+rVV10": 0.25, "optB88-vdW": 0.17, "RPBE": 0.76, "range": "0.59 eV, 170% of their mean size (0.08 eV without RPBE)", "signs": "agree"}, "clean": {"rev-vdW-DF2": -0.37, "r²SCAN+rVV10": -0.38, "optB88-vdW": -0.38, "RPBE": 0.05}}, "rise_from_the_clean_face_eV": {"rev-vdW-DF2": 0.58, "r²SCAN+rVV10": 0.63, "optB88-vdW": 0.55, "RPBE": 0.7, "range": "0.15 eV, 24% of their mean size (0.08 eV without RPBE)", "signs": "agree"}, "in_rev-vdW-DF2": {"bonded": "N to 3 Ru", "bonded_on_the_clean_face": "N to 3 Ru", "bonds_to_the_slab_Å": {"N1–Ru(s)": [1.91, 1.92, 1.92]}, "bader_charge_e": -0.82, "work_function_eV": {"the_layer_alone": 6.91, "with_it": 6.83}, "wavenumbers_cm-1": "488 496 536", "to_the_nearest_spectators_Å": ["N1–C(l) 3.17", "N1–C(l) 3.18", "N1–C(l) 3.18"], "structure_Å": "N1 0.00 0.00 0.95; Ru(s) -1.42 -0.84 -0.03; Ru(s) -0.01 1.61 -0.07; Ru(s) 1.41 -0.85 -0.03; C(l) 2.62 1.54 1.85; C(l) -2.63 1.54 1.84; C(l) 0.00 -3.05 1.83"}, "run_times": ["a search for a fragment's layers with the learned potential PET-MAD (104 atoms): 2,716 s on 16 vCPUs (AMD EPYC).", "anneals by molecular dynamics, and relaxations with a learned potential, and not DFT (84 atoms): 67 s on one shared H100.", "relaxations with a learned potential, and not DFT, 2 runs (84 to 85 atoms): 2 s each on one shared H100.", "rev-vdW-DF2 relaxation of a slab in our DFT code, 9 runs (84 to 85 atoms): 59 to 273 s each on 16 vCPUs (AMD EPYC, Intel Xeon).", "rev-vdW-DF2 single point on a slab in our DFT code, with a search for lower electronic states, 3 runs (84 to 85 atoms): 22 to 617 s each on 16 vCPUs (AMD EPYC, Intel Xeon).", "a search for a fragment's poses with the learned potential PET-MAD (65 atoms): 30 s on 16 vCPUs (AMD EPYC).", "a search for a fragment's poses among spectators with the learned potential PET-MAD (85 atoms): 301 s on 16 vCPUs (Intel Xeon).", "r²SCAN+rVV10 single point on a slab in our DFT code, with a search for lower electronic states, 2 runs (84 to 85 atoms): 137 to 284 s each on 16 vCPUs (AMD EPYC, Intel Xeon).", "optB88-vdW single point on a slab in our DFT code, with a search for lower electronic states, 2 runs (84 to 85 atoms): 42 to 179 s each on 16 vCPUs (AMD EPYC, Intel Xeon).", "RPBE single point on a slab in our DFT code, with a search for lower electronic states, 2 runs (84 to 85 atoms): 30 to 32 s each on 16 vCPUs (AMD EPYC).", "rev-vdW-DF2 force constants of an adsorbate by finite differences in our DFT code (85 atoms): 109 s on 16 vCPUs (AMD EPYC)."]}